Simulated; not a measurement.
{"formula": "CoAuZn6", "space_group": "P-1", "property": "relaxed structure and formation energy", "method": {"name": "r²SCAN", "program": "dft", "known_error": "On magnetic metals in our tests, it missed measured formation enthalpies by 0.08 eV per atom and volumes by 2% on average. Its competing phases and elements may have used any of our builds. Put on one zero, their energies agreed within 0.13 meV per atom in nine of ten, but about one magnetic run in fifty ended in another state."}, "notes": ["The hull is built from a list of measured and predicted phases of these elements, in the same method. Most of those were relaxed by a learned potential and then loosely by DFT, which in a few left the potential's cell as it was.", "In our tests the cohesive energies of 22 transition metals missed by 0.4 eV per atom on average, and a compound carries its elements' errors in proportion.", "The states at the Fermi level are averaged over about 0.1 eV.", "A label such as Zn1 counts that element's sites, in the structure's order.", "The crystal's structure is within 0.1 Å of space group C2/m.", "The formation energy is relative to ferromagnetic fcc Co (lower in r²SCAN than its usual form), fcc Au and hcp Zn.", "Our list of phases has no other structure of this formula, so none was compared.", "r²SCAN puts the magnetic metals Cr, Fe and Co too low in energy beside many of their compounds, so one that has been made can seem unstable, most of all where that element is among its competing phases. In our tests, the formation energies of CoSb, Co₂P, Zr₂Co, HfCo₂, FeGe, FeSi and Cr₃Si lay about 0.1 to 0.2 eV per atom above measured ones, but those of Pt's alloys with Cr or Fe (CrPt₃, FePt, FePt₃ and Fe₃Pt) lay about as far below.", "r²SCAN can give a metal moments that are too large, or that the real one lacks, and can choose the wrong order."], "values": {"formation_energy_eV_per_atom": -0.046, "energy_above_hull_meV_per_atom": 78, "cohesive_energy_eV_per_atom": 2.17, "band_gap_eV": 0.0, "states_at_fermi_level_per_eV_per_atom": 0.22, "unenhanced_sommerfeld_coefficient_mJ_per_K2_per_mol_of_atoms": 0.52, "density_g_per_cm3": 9.48, "volume_Å3_per_atom": 14.19, "magnetic_order": "antiferromagnetic", "kind_of_order_is_decided_in_this_method": true, "net_moment_μB_per_formula_unit": 0.0, "formation_energy_with_spin_orbit_eV_per_atom": -0.052, "band_gap_with_spin_orbit_eV": 0.0, "states_at_fermi_level_with_spin_orbit_per_eV_per_atom": 0.22, "dimensions_of_bonding": 3, "is_polar": false, "nearest_neighbours_Å": {"Co–Zn": 2.5, "Zn–Zn": 2.59, "Au–Zn": 2.62}, "neighbours": {"Co": "10 Zn (8 at 2.50 to 2.70 and 2 at 3.04 Å)", "Au": "10 Zn at 2.62 to 2.88 Å", "Zn1": "2 Co at 2.50 and 3.04 Å, 8 Zn at 2.61 to 2.96 Å and 2 Au at 2.63 Å [distorted anticuboctahedron]", "Zn2": "10 Zn at 2.59 to 2.98 Å, 1 Co at 2.70 Å and 1 Au at 2.88 Å [anticuboctahedron]", "Zn3": "2 Co at 2.57 Å, 8 Zn at 2.59 to 2.98 Å and 2 Au at 2.62 and 2.82 Å [distorted anticuboctahedron]"}, "shortest_distances_of_other_pairs_Å": {"Co–Au": 3.2}, "lowest_mixture_of_other_formulas": [{"formula": "AuZn3", "space_group": "Pm-3n", "share_of_atoms": 0.5, "formation_energy_eV_per_atom": -0.18, "structure_is_from": "the Materials Project"}, {"formula": "Co2Zn11", "space_group": "I-43m", "share_of_atoms": 0.305, "formation_energy_eV_per_atom": -0.065, "structure_is_from": "the Materials Project"}, {"formula": "Co2Zn3", "space_group": "P4_132", "share_of_atoms": 0.195, "formation_energy_eV_per_atom": -0.069, "structure_is_from": "our own calculations"}], "energy_above_that_mixture_meV_per_atom": 78}, "structure": {"cell": {"a": 4.354, "b": 4.712, "c": 6.378, "alpha": 111.25, "beta": 109.85, "gamma": 90.25}, "sites": [["Co", "1a", 0, 0, 0], ["Au", "1e", 0.5, 0.5, 0], ["Zn", "2i", 0.131, 0.6968, 0.2614], ["Zn", "2i", 0.2413, 0.3175, 0.4828], ["Zn", "2i", 0.3775, 0.9046, 0.7549]], "relaxed_in": "r²SCAN", "before_relaxation": {"source": "a calculated one from the Alexandria database", "space_group": "Fmmm", "cell": {"a": 5.615, "b": 7.629, "c": 10.788}, "sites": [["Co", "4a", 0, 0, 0], ["Au", "4b", 0, 0, 0.5], ["Zn", "8i", 0, 0, 0.2366], ["Zn", "16j", 0.25, 0.25, 0.122]]}}, "notes_on_the_results": {"notes": ["A learned potential took the first steps in at least one of the crystal's relaxations, and DFT finished the one that gave this structure. No distortion of lower symmetry was looked for, except any that an order of spins or orbitals brings, so the crystal may be unstable against one.", "The values with spin–orbit coupling rest on a further run, with no atom moved and the spins started along c. All the others leave it out. The coupling's change in the states at the Fermi level is only rough, above all near a band's edge, since its tetrahedra aren't corrected for the bands' curvature.", "The crystal's relaxation began in space group Fmmm with 8 atoms in the primitive cell, and didn't keep that symmetry.", "Its electrons could fill whole bands, but these overlap the next by at least 1.66 eV."]}, "run_times": {"relaxation_and_ground_state": ["The learned potential PET-OMat, first guess at the structure, which DFT may not use (8 atoms): 8 s on 4 vCPUs (Intel Xeon).", "r²SCAN single point, 12 runs (8 atoms): from 16 s (72 k-points, spin-polarised) to 52 s (504 k-points, spin-polarised, light settings) on 4 vCPUs (Intel Xeon), summing to 6.0 min.", "r²SCAN single point, 22 runs (spin-polarised): from 11 s (8 atoms, 972 k-points) to 7.1 min (32 atoms, 384 k-points) on 16 vCPUs, summing to 25 min.", "r²SCAN relaxation, 24 runs (spin-polarised): from 11 s (8 atoms, 360 k-points, 7 steps) to 7.6 min (32 atoms, 96 k-points, 13 steps) on 16 vCPUs, summing to 57 min.", "r²SCAN single point, 12 runs (spin-polarised, light settings): from 52 s (8 atoms, 384 k-points) to 3.5 min (32 atoms, 96 k-points) on 4 vCPUs (Intel Xeon), summing to 26 min.", "r²SCAN single point, 5 runs (spin-polarised): from 47 s (16 atoms, 480 k-points) to 5.6 min (32 atoms, 576 k-points) on 16 vCPUs (Intel Xeon), summing to 13 min.", "r²SCAN relaxation, 3 runs (16 atoms, spin-polarised): from 36 s (180 k-points, 4 steps) to 2.4 min (480 k-points, 4 steps) on 16 vCPUs (Intel Xeon), summing to 3.9 min.", "r²SCAN single point with band energies (16 atoms, 480 k-points, bands at 484 k-points, spin-polarised): 2.5 min on 16 vCPUs (Intel Xeon).", "r²SCAN single point with density of states (16 atoms, 120 k-points, 960-point k-mesh for the density of states, spin-polarised): 49 s on 16 vCPUs (Intel Xeon).", "r²SCAN+SOC single point with density of states (16 atoms, 120 k-points, 960-point k-mesh for the density of states): 30 min on 16 vCPUs (Intel Xeon).", "Together these used 37 vCPU-hours."]}}